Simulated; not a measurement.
{"formula": "Gd2O3", "space_group": "C2/m", "property": "band gap", "method": {"name": "HSE06, without phonons or spin–orbit coupling", "program": "dft"}, "notes": ["Whether the gap is direct is judged in the zone of the magnetic cell, which is twice as large as the crystal's primitive cell and folds its bands.", "HSE06 with spin–orbit coupling isn't set up here for magnets.", "The remaining notes are on the crystal's structure and ground state.", "A real form can lie above another if it is made at high pressure or temperature. DFT can also misrank two forms, as r²SCAN puts rutile above anatase, and hcp Co above bcc.", "r²SCAN can choose the wrong magnetic order, or give one to a crystal that really has none."], "caution": "The crystal's structure or ground state is in some doubt; see the notes after the results.", "structure": {"cell": {"a": 14.129, "b": 3.563, "c": 8.756, "beta": 100.1}, "sites": [["Gd", "4i", 0.1349, 0, 0.4883], ["Gd", "4i", 0.1905, 0, 0.1376], ["Gd", "4i", 0.4669, 0, 0.187], ["O", "2a", 0, 0, 0], ["O", "4i", 0.0281, 0, 0.6565], ["O", "4i", 0.2952, 0, 0.3756], ["O", "4i", 0.3249, 0, 0.029], ["O", "4i", 0.3719, 0, 0.7166]], "relaxed_in": "r²SCAN", "starting_structure": "a calculated one from the Materials Project"}, "values": {"band_gap_eV": 5.29, "gap_type": "direct", "least_direct_gap_eV": 5.29, "band_gap_with_spin_orbit_eV": null}, "measured": ["The measured optical gap is about 5.1 eV, at an unstated temperature, by electron energy-loss spectroscopy, on a thinned polycrystal, taken here to be of the form with space group C2/m (Liou et al., RSC Advances, 2022).", "A measured optical gap includes the effect of vibrations, which usually narrow it, by as much as 1 eV in the widest gaps. The exciton's binding lowers it too, and only some calculations include that. It can lie above a calculated one where the gap is indirect or forbidden, or where it is read from a Tauc plot, which depends on the kind of transition that is assumed."], "ground_state": {"method": "r²SCAN", "program": "dft", "energy_above_hull_meV_per_atom": 21, "band_gap_eV": 3.98, "magnetic_order": "antiferromagnetic"}, "notes_on_the_results": {"notes": ["The remaining notes are on the crystal's structure and ground state.", "The crystal lies 21 meV per atom above another structure of this formula, a measured one (COD 4004084) in space group Ia-3."], "on_the_method": {"known_error": "In our tests on crystals other than halides to which it gave 4 to 6 eV, HSE06 missed 14 measured band gaps by 0.4 eV on average, nearly always too narrow, and 28 edges of absorption by as much, either way."}}, "run_times": {"this_property": ["HSE06 single point with band energies (30 atoms, 18 k-points, bands at 3 k-points, spin-polarised): 7.0 min on 16 vCPUs (AMD EPYC)."]}}